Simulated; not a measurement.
{"formula": "HfZrON2", "space_group": "I4mm", "property": "lattice thermal conductivity", "of": {"temperature_K": 600}, "method": {"name": "the phonons' Boltzmann equation with three-phonon, four-phonon and isotope scattering, and wave-like tunnelling between branches, on forces from r²SCAN", "program": "The DFT code, phono3py 4.13 and FourPhonon 1.3, with our own scripts for the force constants", "known_error": "In our test of r²SCAN near 300 K on 44 crystals that are bonded in three dimensions, it lay typically 13% above single crystals' measured values and 50% above polycrystals', and one in ten was off by a factor of 2."}, "notes": ["Hf and Zr are ordered here on sites with like surroundings, over which a real sample may mix them at random. The conductivity is the ordered model's. Scattering by disorder is left out, so the disordered alloy's may be several times lower, above all where it mixes unlike masses.", "The conductivity is a mean over directions, for the perfect lattice as it is at 0 K, whether or not that survives to this temperature.", "The force constants were fitted to the forces in 138 randomly displaced supercells, with Born charges found by perturbation theory with r²SCAN.", "The strongest bonds set the cubic forces' share, which says little of a loosely held atom.", "The carriers' medians are weighted by the heat that each mode carries, and that of the free path needn't be the product of the other two. These medians follow whichever modes still carry the heat, so more scattering can raise them.", "Branches are counted from the lowest at each wavevector.", "The phonons' mesh has 2,890 wavevectors, and a listed mode's share of the heat is that of all its equivalent wavevectors together. The modes nearest Γ also stand for the longer waves that the mesh misses, so their shares, and those of the lowest frequencies, depend on the mesh. The four-phonon rates are sampled at random, so the lifetime and share of a mode that is scattered mostly that way can be far off.", "Tunnelling between branches is in the conductivity, and is left out of the shares of the heat and of the medians.", "Wavevectors q are in the reciprocal axes of the conventional cell.", "The values leave out spin–orbit coupling.", "The remaining notes are on the crystal's structure and ground state.", "The gap in r²SCAN is typically 20 to 30% too narrow, by our tests."], "caution": "Some of these results are doubtful; see the notes after them.", "values": {"conductivity_W_per_m_K": 9.7, "conductivity_by_axis_W_per_m_K": {"a": 11, "b": 11, "c": 6.3}, "isotopically_pure_conductivity_W_per_m_K": 9.7, "conductivity_in_100_nm_grains_W_per_m_K": 6.1, "conductivity_by_axis_within_one_100_nm_grain_W_per_m_K": {"a": 6.9, "b": 6.9, "c": 4.5}, "frequency_below_which_heat_is_carried_in_100_nm_grains_cm-1": {"50%": 82, "90%": 480}, "percent_of_heat_by_the_lowest_three_branches_in_100_nm_grains": 71, "lattice_thermal_diffusivity_mm2_per_s": 4.4, "isochoric_heat_capacity_MJ_per_m3_K": 2.17, "heat_carriers": {"median_free_path_nm": 46, "median_speed_km_per_s": 3.4, "median_lifetime_ps": 12, "percent_of_heat_capacity_that_carries_half_the_heat": 1.4}, "frequency_below_which_heat_is_carried_cm-1": {"50%": 57, "90%": 404}, "percent_of_heat_by_frequency_cm-1": {"0 to 100": 75, "100 to 200": 8, "200 to 300": 4, "300 to 400": 3, "400 to 500": 5, "500 to 600": 2, "over 600": 3}, "percent_of_heat_by_branch": {"1": 30, "2": 42, "3": 10, "4": 0, "5": 1, "6": 2, "7 to 15": 15}, "modes_that_carry_the_most_heat": [{"branch": 2, "at": "q = (1/17, 0, 0)", "equivalent_wavevectors": 4, "frequency_cm-1": 23, "speed_km_per_s": 4.6, "lifetime_ps": 210, "percent_of_heat": 5.1}, {"branch": 2, "at": "q = (1/17, 0, 1/5)", "equivalent_wavevectors": 8, "frequency_cm-1": 26, "speed_km_per_s": 4.2, "lifetime_ps": 120, "percent_of_heat": 4.9}, {"branch": 1, "at": "q = (1/17, 0, 0)", "equivalent_wavevectors": 4, "frequency_cm-1": 8, "speed_km_per_s": 1.8, "lifetime_ps": 560, "percent_of_heat": 2.1}, {"branch": 1, "at": "q = (1/17, 0, 1/5)", "equivalent_wavevectors": 8, "frequency_cm-1": 24, "speed_km_per_s": 3.1, "lifetime_ps": 77, "percent_of_heat": 1.8}, {"branch": 2, "at": "q = (1/17, 1/17, 1/5)", "equivalent_wavevectors": 8, "frequency_cm-1": 35, "speed_km_per_s": 3.9, "lifetime_ps": 48, "percent_of_heat": 1.5}, {"branch": 2, "at": "q = (2/17, 0, 1/5)", "equivalent_wavevectors": 8, "frequency_cm-1": 46, "speed_km_per_s": 4.1, "lifetime_ps": 46, "percent_of_heat": 1.4}, {"branch": 2, "at": "q = (1/17, 1/17, 0)", "equivalent_wavevectors": 4, "frequency_cm-1": 12, "speed_km_per_s": 1.9, "lifetime_ps": 370, "percent_of_heat": 1.4}, {"branch": 2, "at": "q = (2/17, 1/17, 1/5)", "equivalent_wavevectors": 16, "frequency_cm-1": 42, "speed_km_per_s": 4.2, "lifetime_ps": 22, "percent_of_heat": 1.3}], "heat_capacity_weighted_anharmonic_linewidth_percent_of_frequency": 3.8, "cubic_forces_at_classical_thermal_displacements_percent_of_harmonic": 18, "four_phonon_percent_of_heat_carrying_phonons_scattering": 18, "tunnelling_percent_of_conductivity": 4}, "structure": {"cell": {"a": 4.001, "c": 10.955}, "sites": [["Hf", "2a", 0, 0, 0], ["Zr", "2a", 0, 0, 0.3565], ["O", "2a", 0, 0, 0.1773], ["N", "4b", 0, 0.5, 0.4302]], "relaxed_in": "r²SCAN", "starting_structure": "a calculated one from the Open Quantum Materials Database"}, "ground_state": {"method": "r²SCAN", "program": "dft", "energy_above_hull_meV_per_atom": 50, "magnetic_order": "none"}, "notes_on_the_results": {"notes": ["The conductivity would be 23% higher without four-phonon scattering, and 2% lower in the relaxation-time approximation.", "Our own correction for the longest sound waves, which phono3py's mesh samples poorly, gives 9% of the conductivity.", "The grains' walls are taken to scatter every phonon. The conductivity in grains includes 0.35 W/(m K) of tunnelling, which was calculated again with the walls' scattering added to the modes' widths. The values by axis within one grain include tunnelling.", "Tunnelling isn't calculated again for the mean values without four-phonon scattering and with one isotope of each element, but is held at 0.36 W/(m K).", "By the fitted force constants, the lowest optical mode at Γ is 173 cm⁻¹, moving the atoms mostly perpendicular to c, with 93% of its kinetic energy on O; and the lowest mode of the waves that double the cell, at the zone-boundary point q = (0, 0, 1), is 38 cm⁻¹, moving the atoms mostly perpendicular to c, with 61% of its kinetic energy on Hf, 28% on Zr and 11% on N. Under 40 cm⁻¹ the fit can be off by tens of cm⁻¹, and can hide a weak instability. A mode can be low because its atoms are heavy, so these shares needn't show which atom is held most loosely.", "A separate calculation of its harmonic spectrum, by frozen waves, found no imaginary mode at its own wavevectors.", "The remaining notes are on the crystal's structure and ground state.", "The crystal's relaxation began in space group Cm with 5 atoms in the primitive cell, and ended within 0.03 Å of the higher symmetry of space group I4mm."]}, "run_times": {"this_property": ["Drawing of randomly displaced supercells: 1 s on 4 vCPUs (AMD EPYC).", "r²SCAN single point, 140 runs: from 7 s (20 atoms, 6 k-points) to 28 s (30 atoms, 12 k-points) on 4 vCPUs (AMD EPYC), summing to 34 min.", "r²SCAN single point, 2 runs (30 atoms, 20 k-points): 13 to 14 s each on 16 vCPUs (AMD EPYC).", "r²SCAN DFPT permittivity and Born charges with their ground state (5 atoms, 200 k-points, further k-points of its own for the field's response): 29 s on 4 vCPUs (AMD EPYC).", "phono3py and FourPhonon, phonon Boltzmann transport with three-phonon scattering and randomly sampled four-phonon processes, after a fit of force constants to given forces (5 atoms, 2,890 three-phonon q-points): 4.1 min on 16 vCPUs (AMD EPYC).", "Together these used 3.5 vCPU-hours."]}}